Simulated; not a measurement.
{"formula": "Y3RhPt2In3", "space_group": "P-62m", "property": "plasma frequency and Fermi velocity", "method": {"name": "r²SCAN", "program": "The DFT code and BoltzTraP2 26.3.1", "known_error": "In our tests on 28 metals, its plasma frequencies missed the measured ones by 13% in the median and were mostly too high, most of all in the magnets Fe and FeSn, at 1.7 and 2.6 times the measured."}, "notes": ["BoltzTraP2 interpolated the bands from 247 irreducible k-points. The sums over the Fermi surface are at 300 K, without spin–orbit coupling. The plasma frequency is Drude's, unscreened. All electrons are taken to have one mean free path λ, which isn't calculated. Correlations that make electrons heavier are left out."], "values": {"plasma_frequency_eV": 3.9, "rms_fermi_velocity_1e5_m_per_s": 3.83, "resistivity_times_mean_free_path_1e-16_ohm_m2": 14.9, "lowest_plasma_frequency_eV": 3.68, "highest_plasma_frequency_eV": 4.31, "resistivity_times_mean_free_path_along_best_axis_1e-16_ohm_m2": 10.7, "resistivity_times_mean_free_path_along_worst_axis_1e-16_ohm_m2": 18.5}, "structure": {"cell": {"a": 7.611, "c": 3.856}, "sites": [["Y", "3f", 0.4072, 0, 0], ["Rh", "1a", 0, 0, 0], ["Pt", "2d", "1/3", "2/3", 0.5], ["In", "3g", 0.7459, 0, 0.5]], "relaxed_in": "r²SCAN", "starting_structure": "a calculated one from the Open Quantum Materials Database"}, "ground_state": {"method": "r²SCAN", "program": "dft", "energy_above_hull_meV_per_atom": 0, "magnetic_order": "none"}, "notes_on_the_results": {"notes": ["The plasma frequency is 3.68 eV in the ab plane and 4.31 along c, with a root mean square of 3.90. On their own k-mesh, these sums have 0.86 states per eV and atom at the Fermi level.", "The resistivity times λ is 18.5 × 10⁻¹⁶ Ω m² in the ab plane and 10.7 along c, with a harmonic mean of 14.9."]}, "run_times": {"this_property": ["r²SCAN single point with band energies, 2 runs (9 atoms, 250 k-points): 19 s (bands at 49 k-points) and 30 s (bands at 108 k-points) on 4 vCPUs (AMD EPYC).", "r²SCAN single point with band energies, 3 runs (9 atoms, 250 k-points): from 14 s (bands at 247 k-points) to 22 s (bands at 320 k-points) on 16 vCPUs (AMD EPYC), summing to 58 s.", "BoltzTraP2, band interpolation and Boltzmann transport, 3 runs (9 atoms, 6 bands): from 6 s (49 irreducible k-points) to 7 s (108 irreducible k-points) on 4 vCPUs (AMD EPYC), summing to 19 s.", "Together these used 20 vCPU-minutes."]}}